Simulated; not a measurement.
{"formula": "SrLaSbTe", "space_group": "R3m", "property": "point defect", "of": {"defect": "Te vacancy"}, "method": {"name": "DD-RSH-CAM supercell at one k-point, with the atoms held where r²SCAN+rVV10 left them after a search in PBEsol, and corrected for its size", "program": "VASP 6.6.1, with our DFT code for the band gap and the permittivities, our DFT code for the step to the valence-band top, and pydefect 0.10.1 for the correction", "known_error": "Seven anion vacancies' levels were 0.2 eV from measured ones on average. Any check of this hybrid's levels against measurement, here or in the notes, used r²SCAN's step from the supercell's highest filled level to the valence-band top. None was repeated with the hybrid's own step, which is used here. That step is calculated in our DFT code, and is taken to be the same in VASP."}, "notes": ["Charges from +2 to 0 were calculated, in a supercell of 48 atoms whose images lie 12.4 Å apart. There, at one mean-value k-point, away from Γ, VASP relaxed six defect structures with PBEsol, and then, with r²SCAN+rVV10, the best at each charge that the defect held. A relaxation stops, often at its first step in the second functional, once it is predicted to gain under 4 meV more in the first or 8 meV in the second, and that gain is counted. One that runs out of steps may have up to 50 meV left. The size correction (after Kumagai and Oba) uses a static permittivity of 14.7 to 19.0 by axis.", "The remaining notes are on the crystal's structure and ground state.", "Without spin–orbit coupling, a narrow gap in r²SCAN+rVV10 of a compound of Sb, Te, Hg or Tl can be too wide as well as too narrow.", "With spin–orbit coupling a gap in r²SCAN+rVV10 is usually too narrow, so it needn't be nearer the real one than the gap without."], "caution": "Some of these results are doubtful; see the notes after them.", "structure": {"cell": {"a": 4.674, "c": 22.954}, "sites": [["Sr", "3a", 0, 0, 0], ["La", "3a", 0, 0, 0.4928], ["Sb", "3a", 0, 0, 0.7514], ["Te", "3a", 0, 0, 0.2448]], "relaxed_in": "r²SCAN+rVV10", "starting_structure": "a calculated one from the Alexandria database"}, "values": {"host_band_gap_eV": 0.93, "stable_charges": [2, 1, 0], "further_charges_may_be_stable": true, "transition_levels": [{"charges": "+2/+1", "above_valence_band_eV": 0.65, "below_conduction_band_eV": 0.28}, {"charges": "+1/0", "above_valence_band_eV": null, "below_conduction_band_eV": null}]}, "ground_state": {"method": "r²SCAN+rVV10", "program": "our DFT code", "energy_above_hull_meV_per_atom": 66, "magnetic_order": "none"}, "notes_on_the_results": {"notes": ["VASP then ran DD-RSH-CAM on three of the defect's structures and on the perfect cell, with the atoms held. Those are the states that were stable in r²SCAN or might become so, and the hybrid hasn't tested any other charge. The valence-band top is the perfect cell's highest level, moved by DD-RSH-CAM's own step from its k-point to the true top, and the gap of 0.9 eV is DD-RSH-CAM's by our DFT code. These values leave out spin–orbit coupling, which narrows the ground state's gap by 0.20 eV. The step from the perfect cell's highest filled level to the valence-band top is 0.25 eV, by two DD-RSH-CAM runs in our DFT code on r²SCAN+rVV10's structures: the perfect supercell at its one k-point, and the crystal's own cell on a k-mesh. Having only one k-point shifts that level, usually downwards through the exact exchange, and counting the step from it cancels that error. DD-RSH-CAM's share of exact exchange falls from 100% at short range to 11% at long range, which is the inverse of the crystal's electronic permittivity, and is half way between at 0.4 Å.", "As the Fermi level rises through the gap, the defect's charge goes from +2 to +1, then 0. (+2/+1) lies 0.65 eV above the valence-band top and 0.28 eV below the conduction-band bottom. (+1/0) isn't settled: at a charge of 0, a further electron may well be held like the one before it, but this method can't show by how much. It isn't known whether the defect can turn negative.", "Counting from the valence-band top, the study from r²SCAN+rVV10's energies, in HSE06's gap of 0.9 eV, has (+2/+1) at 0.44 eV; (+1/0) not settled. That puts (+2/+1) 0.47 eV below HSE06's conduction-band bottom.", "At a charge of +2, its 3 nearest La (at first 3.34 Å away) move about 0.2 Å outwards, and its 3 nearest Sr (at first 3.38 Å away) move about 0.15 Å outwards. At a charge of +1, with one unpaired electron and 68% of the atoms' spin on three La and three Sr, its 3 nearest La (at first 3.34 Å away) move about 0.05 Å outwards, and its 3 nearest Sr (at first 3.38 Å away) move about 0.05 Å outwards.", "Much of the conduction-band bottom lies on La, whose 4f levels r²SCAN+rVV10 misplaces, so the defect's levels are less sure than usual.", "These further numbers aren't settled. By DD-RSH-CAM's own states, at +2, +1 and 0, (+1/0) lies 0.33 eV inside the conduction band. The energy of so spread an electron depends on the cell. At its one k-point, the perfect crystal's lowest empty level lies 0.57 eV above the conduction-band bottom, and the electron gains up to 0.17 eV by exchange with itself."]}, "run_times": {"this_property": ["Our DFT code, r²SCAN DFPT permittivity and Born charges with their ground state (4 atoms, 196 k-points, further k-points of its own for the field's response): 37 s on 4 vCPUs (AMD EPYC).", "Our DFT code, RPA@r²SCAN dielectric matrix at one q-point with its ground state (4 atoms, 4 k-points, 1,299 empty bands, 150 eV screening cutoff): 7 s on 16 vCPUs (Intel Xeon).", "Our DFT code, DD-RSH-CAM single point (4 atoms, 108 k-points): 59 s on 16 vCPUs (Intel Xeon).", "Our DFT code, r²SCAN single point, 2 runs (4 atoms): 5 s (64 k-points) and 9 s (256 k-points) on 4 vCPUs (AMD EPYC).", "Our DFT code, r²SCAN single point with band energies, 3 runs (4 atoms): from 6 s (108 k-points, bands at 4 k-points) to 13 s (196 k-points, bands at 98 k-points) on 4 vCPUs (AMD EPYC), summing to 27 s.", "Our DFT code, HSE06 single point (4 atoms, 108 k-points): 15 s on 16 vCPUs (AMD EPYC).", "Our DFT code, r²SCAN DFPT Γ-point phonons, permittivity and Born charges with their ground state (4 atoms, 196 k-points, further k-points of its own for the field's response): 38 s on 16 vCPUs (AMD EPYC).", "pydefect, finite-size charge corrections, 7 runs: 2 to 3 s each on 4 vCPUs, summing to 16 s.", "Our DFT code, DD-RSH-CAM single point of the perfect supercell for the step to the valence-band top (48 atoms, 1 k-point): 26 s on 16 vCPUs (Intel Xeon).", "Our DFT code, DD-RSH-CAM single point with band edges for the step to the valence-band top (4 atoms, 196 k-points): 15 s on 16 vCPUs (Intel Xeon).", "Its runs, timed or not, include those on the perfect crystal, and the semilocal search for the defect's structures."]}}